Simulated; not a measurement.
{"defect": "interstitial O", "place": "2.2 Å into the amorphous Al₂O₃ from interface 2, ZnO(11-20) over amorphous Al₂O₃", "stack": "amorphous Al₂O₃ on ZnO(11-20)", "series": ["interstitial O in a stack of amorphous Al₂O₃ on ZnO(11-20), by its depth at interface 2, ZnO(11-20) over amorphous Al₂O₃"], "model": "The clean cell has 253 atoms and is 11.2 × 10.4 Å in the plane. It repeats 13 Å of ZnO and 12 Å of amorphous Al₂O₃, with no vacuum. The periodic stack has 13 Å of ZnO(11-20), at its own lattice, and 12 Å of amorphous Al₂O₃, with two abrupt interfaces and no hydrogen. The glass was melted and quenched between the crystal's faces, with springs to keep the crystal whole, on the learned potential NEP89, and then annealed on the learned potential PET-MAD, while a restraint kept the layers from polarising along the normal. This one was chosen from 8 that r²SCAN relaxed, by their energies, gaps, built-in fields and odd coordinations. r²SCAN aged it by keeping whichever of 210 local disturbances lowered it without ordering the glass further, and relaxed its atoms and its period. One that lowered it by 0.3 eV, at rough settings, wasn't kept. It is one model of many possible local structures. The disorder of so small a cell leaves a built-in field of about 0.7 V/nm in the film, in HSE06, which shifts its levels with depth.", "method": "Plane-wave PAW DFT in our DFT code, with waves that fade out about a cutoff of 510 eV and end at 561, the one k-point (¼, ¼, ¼) and 0.01 eV of Gaussian smearing. The meta-GGA r²SCAN and the screened hybrid HSE06 each relaxed all the atoms, at a fixed lattice. The learned potential PET-MAD, which knows no charge, relaxed 122 starts near this site and proposed 32 forms. Rough neutral single points, and then the relaxed states' orbitals, suggested which charges could be stable with the Fermi level between about -0.4 and 4.1 eV on HSE06's scale below. No charge past ±4 was tried, nor past ±2 in a cell that differs from the clean one only by an O atom or an added H. r²SCAN relaxed the likeliest forms, and some that were built by rule, with the charge +2, +1, 0, −1 or −2. In each charge that it held, it also relaxed any new form among the lowest two that another learned potential found from those forms and 32 or more distortions. That search had two rounds, whose starts and forms are counted together, repeats included. The second had more and other distortions, and handed up to twice as many forms to r²SCAN. HSE06 relaxed the lowest of them and further starts, with the charge +2, +1, 0, −1 or −2. Each charge's lowest state was then solved again, in every functional, with a free spin and a search for lower electronic states. A charge counts only if it stays at the defect. Its periodic images are removed by this study's own solution of Komsa and Pasquarello's model, with a Gaussian charge and a fitted dipole between layers of calculated permittivity, lined up at the far atoms. As a check, HSE06 relaxed each state again in a cell of twice the area, without that search. A layer's band edges are calculated apart, in the same functional on a k-mesh, and lined up by the potential at its inner atoms. They are the bulk material's, and lack a thin layer's confinement, though a monolayer's are those of the lone sheet. A crystal's have r²SCAN's shift from spin–orbit coupling, which nothing else has, and a glass's lie in the tails of its bands. No energy has vibrations or temperature.", "known_errors": "Against 10 measured levels of dangling bonds at Si and SiC under SiO₂, HSE06 was 0.58 eV off on average (28% of the gap). That failed our check, as it did no better between like cases than predicting no change. On Si its +1/0 levels were on average 0.31 eV too low (28%), and its 0/−1 levels 0.13 eV too high (12%). On SiC those of a C adatom over a second-layer C, which may not be the measured centre, were 2.01 eV too high (62%). Against 46 measured levels of main-group defects in bulk crystals, placed in the middle of such stacks' channels, HSE06 gave a value for 43, and was 0.13 eV off on average (7% of the gap). That missed our marks, but beat predicting no change between like cases. Against 24 measured levels of transition metals placed likewise, HSE06 was 0.18 eV off on average (13% of the gap). That passed our check. Against 9 measured levels in insulators, which are less surely assigned, HSE06 gave a value for 7, and was 0.54 eV off on average (8% of the insulator's calculated gap), mostly too low. That missed our marks, but beat predicting no change between like cases. Against 36 measured valence offsets at insulators, HSE06 was 0.73 eV off on average (36% of their size), mostly too low. That missed our marks, but beat predicting no change between like cases. HSE06's isotropic hyperfine couplings were a median of 22% from 9 measured ones. That missed our marks, but beat predicting no change between like cases. This stack's HSE06 barrier for holes from ZnO into amorphous Al₂O₃, as a mean over its interfaces, is 0.93 eV (85%) under the median of 2 laboratories' measurements. A 4×4 k-mesh moved r²SCAN's formation energies of seven defects by up to 0.03 eV (about 1%) in a stack on Si that is 12 Å wide, and a Si vacancy's by 0.18 eV (about 5%) in one of 11 Å. The search for forms had one round unless the method says two, and it can miss a lower one, above all in a glass. After one round, a harder search put some charge over 0.1 eV lower in r²SCAN in 18 of 70 random defects, by 0.55 eV on average (19% of those formation energies) and up to 1.3. After two, a third round did so in 8 of 50 others, by 0.47 eV on average (23% of those formation energies) and up to 1.0. A state with fewer than two unpaired electrons had our DFT code's light search for lower electronic states, and its standard one lowered none of 180 such states. In 139 defects, VASP's r²SCAN levels on the same structures differed by 0.02 eV on average (0.8% of the first layer's HSE06 gap).", "notes": ["A cell of twice the area moves HSE06's energy of charge +2 by -0.17 eV and −2 by -0.17 eV, so the values aren't converged to better than that.", "The defect may have further levels in its own layer's wider gap, since a charge whose orbital lies in the bands of ZnO can't be kept on it here.", "A level within about 1 eV of an edge of amorphous Al₂O₃ may be that of a carrier which the glass traps by itself, beside the defect.", "At a level outside the gap of ZnO, one of the two charges would in time give its carrier to those bands. It stays at the defect here, since this thin cell's gap is wider or its own atoms hold it."], "conventions": "Edges, levels and orbitals count from each functional's own valence edge of ZnO, where that layer comes nearest to the defect. A formation energy has the Fermi level there, and exchanges atoms with O₂ molecules. Atoms keep their numbers in the clean stack. The near atoms' places count from the defect's centre, with z across the layers. Each is at its periodic image nearest that, so a bond may cross the cell's edge. An IAO charge is an atom's charge in our DFT code's intrinsic atomic orbitals. A distortion includes any shift of whole layers against each other, which so small a cell can exaggerate.", "band_edges_eV": {"HSE06": {"ZnO": {"valence": 0.0, "conduction": 2.52}, "amorphous Al₂O₃": {"valence": -0.46, "conduction": 4.98}}, "HISS": {"ZnO": {"valence": 0.0, "conduction": 3.44}, "amorphous Al₂O₃": {"valence": -0.55, "conduction": 5.96}}, "TASK": {"ZnO": {"valence": 0.0, "conduction": 2.21}, "amorphous Al₂O₃": {"valence": -0.65, "conduction": 5.47}}, "r²SCAN": {"ZnO": {"valence": 0.0, "conduction": 1.24}, "amorphous Al₂O₃": {"valence": -0.55, "conduction": 3.82}}, "G₀W₀ from HSE06, in the bulk crystal, on HSE06's scale, with no like correction to the defect's levels": {"known_error": "G₀W₀'s edges aren't shown to be better than the hybrids'. It has no vertex terms or vibrations, its gap of Si is 1.41 eV, or 26% over the 1.12 measured at room temperature, and a start from r²SCAN made seven crystals' gaps 6 to 15% narrower.", "ZnO": {"valence": -1.18, "conduction": 2.63}}}, "lowest held charges as the Fermi level rises through the gap of ZnO": {"HSE06": ["+1", "0", "−1", "−2"], "HISS": ["+2", "+1", "0", "−1", "−2"], "TASK": ["−1", "−2"], "r²SCAN": ["−1", "−2"]}, "charge_transition_levels": [{"charges": "+2/+1", "eV": {"HSE06": -0.28, "HISS": 0.08, "TASK": -1.37}, "against ZnO": {"under the valence edge": ["HSE06", "TASK"], "in the gap": ["HISS"]}, "in_HSE06": {"both_charges_can_be_the_lowest": true, "mass_weighted_distortion_angstrom_root_u": 6.7, "note": "The two charges differ in their bonds, so the distortion and any relaxation energy include that rebonding, which may have a barrier.", "from the edges of ZnO, eV": {"over_valence": -0.28, "under_conduction": 2.81}, "from the edges of amorphous Al₂O₃, eV": {"over_valence": 0.18, "under_conduction": 5.26}, "eV in a cell of twice the area": -0.1}}, {"charges": "+1/0", "eV": {"HSE06": 0.73, "HISS": 1.2, "TASK": -0.36, "r²SCAN": -0.15}, "against ZnO": {"in the gap": ["HSE06", "HISS"], "under the valence edge": ["TASK", "r²SCAN"]}, "in_HSE06": {"both_charges_can_be_the_lowest": true, "mass_weighted_distortion_angstrom_root_u": 11.8, "note": "The two charges differ in their bonds, so the distortion and any relaxation energy include that rebonding, which may have a barrier.", "from the edges of ZnO, eV": {"over_valence": 0.73, "under_conduction": 1.79}, "from the edges of amorphous Al₂O₃, eV": {"over_valence": 1.19, "under_conduction": 4.25}, "at the fixed atoms of charge +1": {"vertical_level_eV": 2.71, "relaxation_energy_eV": 1.98}, "eV in a cell of twice the area": 0.71}}, {"charges": "0/−1", "eV": {"HSE06": 0.82, "HISS": 1.42, "TASK": -0.48, "r²SCAN": -0.38}, "against ZnO": {"in the gap": ["HSE06", "HISS"], "under the valence edge": ["TASK", "r²SCAN"]}, "in_HSE06": {"both_charges_can_be_the_lowest": true, "mass_weighted_distortion_angstrom_root_u": 12.5, "note": "The two charges differ in their bonds, so the distortion and any relaxation energy include that rebonding, which may have a barrier.", "from the edges of ZnO, eV": {"over_valence": 0.82, "under_conduction": 1.71}, "from the edges of amorphous Al₂O₃, eV": {"over_valence": 1.28, "under_conduction": 4.16}, "eV in a cell of twice the area": 0.69}}, {"charges": "−1/−2", "eV": {"HSE06": 1.12, "HISS": 1.57, "TASK": 0.19, "r²SCAN": 0.34}, "against ZnO": {"in the gap": ["HSE06", "HISS", "TASK", "r²SCAN"]}, "in_HSE06": {"both_charges_can_be_the_lowest": true, "mass_weighted_distortion_angstrom_root_u": 3.5, "note": "The two charges differ in their bonds, so the distortion and any relaxation energy include that rebonding, which may have a barrier.", "from the edges of ZnO, eV": {"over_valence": 1.12, "under_conduction": 1.4}, "from the edges of amorphous Al₂O₃, eV": {"over_valence": 1.58, "under_conduction": 3.86}, "at the fixed atoms of charge −1": {"vertical_level_eV": 2.81, "relaxation_energy_eV": 1.69}, "at the fixed atoms of charge −2": {"vertical_level_eV": 0.11, "relaxation_energy_eV": 1.01}, "eV in a cell of twice the area": 1.08}}], "U = E(q+1) + E(q−1) − 2E(q), in eV, by q": {"+1": {"HSE06": 1.02, "HISS": 1.12, "TASK": 1.01}, "0": {"HSE06": 0.08, "HISS": 0.22, "TASK": -0.12, "r²SCAN": -0.22}, "−1": {"HSE06": 0.3, "HISS": 0.15, "TASK": 0.67, "r²SCAN": 0.71}}, "charge_states": [{"charge": "+2", "formation_energy_eV": {"HSE06": 0.22, "HISS": -0.62}, "in_HSE06": {"net_spin_moment_mu_B": 0, "atoms": [{"atom": "O254", "bonds_angstrom": {"O126": 1.404, "O225": 1.441, "Al163": 2.274}, "bond_angles_degrees": [104.2, 109.4, 123.6], "iao_charge": 0.03}, {"atom": "Zn3", "bonds_angstrom": {"O216": 1.919, "O112": 1.921, "O208": 2.072, "O126": 2.095}, "bond_angles_degrees": [76.5, 85.5, 111.6, 116.0, 117.2, 146.7], "iao_charge": 1.48, "iao_charge_in_the_clean_stack": 1.51}, {"atom": "O225", "bonds_angstrom": {"O254": 1.441, "Al169": 1.916, "Al161": 2.018}, "bond_angles_degrees": [105.8, 123.0, 126.0], "iao_charge": -0.45, "iao_charge_in_the_clean_stack": -1.0}, {"atom": "O126", "bonds_angstrom": {"O254": 1.404, "Al141": 2.051, "Zn3": 2.095}, "bond_angles_degrees": [92.5, 113.3, 125.5], "iao_charge": -0.47, "iao_charge_in_the_clean_stack": -1.01}, {"atom": "Al147", "bonds_angstrom": {"O117": 1.794, "O202": 1.841, "O190": 1.844, "O231": 1.937}, "bond_angles_degrees": [91.0, 94.8, 99.1, 101.4, 109.3, 146.8], "iao_charge": 1.3, "iao_charge_in_the_clean_stack": 1.27}, {"atom": "Al153", "bonds_angstrom": {"O197": 1.8, "O245": 1.841, "O121": 1.871, "O226": 1.891, "O190": 1.957}, "iao_charge": 1.21, "iao_charge_in_the_clean_stack": 1.19}, {"atom": "O231", "bonds_angstrom": {"Al141": 1.884, "Al147": 1.937, "Al162": 1.958, "Zn6": 2.22}, "bond_angles_degrees": [95.2, 97.1, 100.0, 106.9, 117.3, 140.9], "iao_charge": -0.94, "iao_charge_in_the_clean_stack": -0.98}], "new_bonds_angstrom": {"O126–O254": 1.4, "Al141–O231": 1.88, "Al162–O183": 2.03, "Al163–O254": 2.27, "O225–O254": 1.44}, "broken_bonds_angstrom": {"Zn3–O225": 2.8, "O126–Al147": 2.31, "Al153–O231": 3.19}, "largest_move_of_a_host_atom_angstrom": {"within 5 Å": 0.94, "beyond": 0.4}, "localised_orbitals": [{"eV": 3.86, "spin": "both", "filling": 0.0, "share_on_the_near_atoms": 0.68, "largest_shares": {"O254": 0.26, "O225": 0.24, "O126": 0.08}}], "included_correction_for_periodic_images_eV": 0.45, "near_atoms_angstrom": {"O225": [0.35, -0.43, 1.16], "O254": [1.43, -0.01, 0.3], "Al169": [-1.32, 0.47, 1.39], "Al163": [1.12, 1.09, -1.67], "O249": [0.45, -0.56, -2.27], "O247": [-2.51, -0.43, 0.49], "O126": [2.3, 0.82, 1.02], "O202": [1.07, 2.49, -0.42], "O192": [-1.17, 2.21, 1.26], "Al129": [-0.12, -2.21, -1.78], "Al161": [0.56, -2.42, 1.37], "O213": [0.82, -2.83, -0.38], "Al137": [-0.57, 3.12, -0.17], "O124": [-1.28, -2.64, 1.36], "O115": [-1.92, -2.18, -1.5], "O211": [2.83, 0.83, -1.79], "Zn3": [1.98, 0.76, 3.09], "Al147": [2.72, 2.96, 0.25], "O216": [1.83, 2.67, 2.98], "Al141": [4.32, 0.53, 1.23], "O112": [0.93, 0.05, 4.53], "O208": [3.88, -0.05, 2.87], "O117": [3.65, 3.25, -1.25], "O231": [4.26, 2.41, 1.3], "O197": [4.31, -3.03, 1.24], "O190": [2.73, 4.76, 0.64], "Zn6": [3.57, 3.34, 3.19], "Al162": [-5.05, 2.81, 1.51], "Al153": [4.36, -4.83, 1.33], "O245": [3.67, -5.1, 3.01], "O226": [5.16, -4.76, -0.38], "O121": [-5.24, 4.74, 1.73]}}, "change of HSE06's formation energy in a cell of twice the area, eV": -0.17}, {"charge": "+1", "formation_energy_eV": {"HSE06": -0.06, "HISS": -0.53, "r²SCAN": 0.66}, "in_HSE06": {"net_spin_moment_mu_B": 1, "atoms": [{"atom": "O254", "bonds_angstrom": {"O126": 1.317, "Al163": 2.032}, "bond_angles_degrees": [107.1], "iao_charge": -0.09}, {"atom": "Zn3", "bonds_angstrom": {"O216": 1.955, "O112": 1.984, "O225": 2.095, "O208": 2.198}, "bond_angles_degrees": [96.2, 101.8, 105.8, 109.9, 119.3, 122.7], "iao_charge": 1.49, "iao_charge_in_the_clean_stack": 1.51}, {"atom": "O126", "bonds_angstrom": {"O254": 1.317, "Al141": 1.911, "Al147": 1.993}, "bond_angles_degrees": [104.3, 120.8, 124.6], "iao_charge": -0.32, "iao_charge_in_the_clean_stack": -1.01}, {"atom": "Al153", "bonds_angstrom": {"O197": 1.808, "O245": 1.846, "O121": 1.873, "O226": 1.892, "O190": 1.961}, "iao_charge": 1.21, "iao_charge_in_the_clean_stack": 1.19}, {"atom": "O231", "bonds_angstrom": {"Al162": 1.872, "Al141": 1.922, "Al147": 2.037, "Zn6": 2.126}, "bond_angles_degrees": [92.8, 101.1, 102.2, 103.5, 114.6, 142.5], "iao_charge": -0.96, "iao_charge_in_the_clean_stack": -0.98}], "new_bonds_angstrom": {"O126–O254": 1.32, "Al141–O231": 1.92, "Al163–O254": 2.03}, "broken_bonds_angstrom": {"Zn3–O126": 2.44, "Al153–O231": 3.1}, "largest_move_of_a_host_atom_angstrom": {"within 5 Å": 0.83, "beyond": 0.33}, "hirshfeld_spins": {"O254": 0.61, "O126": 0.21}, "hyperfine_couplings_MHz": [{"atom": "O254", "isotope": "O-17", "isotropic": -64.4, "principal_values": [-300.9, 52.7, 54.9]}, {"atom": "O126", "isotope": "O-17", "isotropic": -29.7, "principal_values": [-112.1, 9.7, 13.3]}, {"atom": "O225", "isotope": "O-17", "isotropic": -19.8, "principal_values": [-44.2, -7.7, -7.5]}, {"atom": "O211", "isotope": "O-17", "isotropic": -11.6, "principal_values": [-31.5, -1.8, -1.6]}], "localised_orbitals": [{"eV": 1.89, "spin": "down", "filling": 0.0, "share_on_the_near_atoms": 0.95, "largest_shares": {"O254": 0.58, "O126": 0.21}}], "included_correction_for_periodic_images_eV": 0.11, "near_atoms_angstrom": {"O225": [0.27, -0.48, 1.64], "O254": [1.89, 0.16, 0.01], "Al169": [-1.27, 0.38, 1.53], "Al163": [1.16, 1.1, -1.64], "O249": [0.48, -0.56, -2.27], "O247": [-2.46, -0.44, 0.53], "Al161": [0.53, -2.3, 1.46], "O192": [-1.17, 2.15, 1.3], "O202": [1.07, 2.54, -0.44], "Al129": [-0.09, -2.19, -1.74], "O126": [2.63, 1.03, 0.66], "O213": [0.81, -2.78, -0.32], "Al137": [-0.57, 3.1, -0.1], "O115": [-1.9, -2.17, -1.51], "O124": [-1.32, -2.67, 1.39], "Zn3": [1.65, 0.54, 2.84], "O211": [2.85, 0.86, -1.99], "Al147": [2.73, 2.97, 0.23], "O216": [1.78, 2.49, 2.88], "Al141": [4.4, 0.58, 1.22], "O112": [0.86, 0.01, 4.58], "O208": [3.77, -0.05, 2.77], "O231": [4.37, 2.5, 1.34], "O197": [4.34, -3.02, 1.23], "O190": [2.73, 4.77, 0.64], "Zn6": [3.5, 3.25, 3.13], "Al162": [-5.02, 2.88, 1.55], "Al153": [4.37, -4.83, 1.33], "O245": [3.66, -5.16, 3.0], "O226": [5.17, -4.78, -0.38], "O121": [-5.2, 4.79, 1.74]}}, "change of HSE06's formation energy in a cell of twice the area, eV": 0.02}, {"charge": "0", "formation_energy_eV": {"HSE06": 0.67, "HISS": 0.67, "r²SCAN": 0.51}, "in_HSE06": {"net_spin_moment_mu_B": 0, "atoms": [{"atom": "O254", "bonds_angstrom": {"O225": 1.483, "Al169": 1.889, "Al163": 2.063}, "bond_angles_degrees": [69.6, 129.0, 136.4], "iao_charge": -0.45}], "new_bonds_angstrom": {"Al163–O254": 2.06, "Al169–O254": 1.89, "O225–O254": 1.48}, "largest_move_of_a_host_atom_angstrom": {"within 5 Å": 0.29, "beyond": 0.12}, "included_correction_for_periodic_images_eV": -0.01, "near_atoms_angstrom": {"O254": [0.0, 0.0, 0.0], "O225": [0.44, -0.41, 1.35], "Al169": [-1.3, 0.46, 1.29], "Al163": [1.06, 0.98, -1.47], "O249": [0.45, -0.63, -2.36], "O247": [-2.64, -0.46, 0.58], "O202": [1.11, 2.5, -0.38], "Al129": [-0.11, -2.2, -1.75], "Al161": [0.58, -2.38, 1.38], "O192": [-1.19, 2.23, 1.3], "O213": [0.85, -2.82, -0.37], "Al137": [-0.51, 3.12, -0.11], "O124": [-1.25, -2.59, 1.35], "O115": [-1.92, -2.14, -1.53], "O126": [2.95, 1.32, 0.98], "O211": [2.77, 0.72, -1.8], "Zn3": [1.91, 0.79, 2.68]}}, "change of HSE06's formation energy in a cell of twice the area, eV": 0.0, "higher_forms_without_the_electronic_search": {"HSE06": [{"eV_higher": 0.15, "net_spin_moment_mu_B": 0, "new_bonds_angstrom": {"Al137–O254": 2.08, "Al163–O254": 1.76, "O202–O254": 1.47}, "broken_bonds_angstrom": {"Al163–O202": 2.5}}], "r²SCAN": [{"eV_higher": 0.2, "net_spin_moment_mu_B": 0, "new_bonds_angstrom": {"Al137–O254": 2.08, "Al163–O254": 1.76, "O202–O254": 1.51}, "broken_bonds_angstrom": {"Al163–O202": 2.49}}, {"eV_higher": 0.28, "net_spin_moment_mu_B": 0, "new_bonds_angstrom": {"Al161–O254": 1.83, "Al169–O254": 1.75, "O225–O228": 1.49}, "broken_bonds_angstrom": {"Al161–O228": 2.83, "Al169–O225": 3.58}}, {"eV_higher": 0.32, "net_spin_moment_mu_B": 0, "new_bonds_angstrom": {"Al163–O254": 1.8, "O249–O254": 1.49}, "broken_bonds_angstrom": {"Al163–O249": 2.64}}, {"eV_higher": 0.41, "net_spin_moment_mu_B": 0, "new_bonds_angstrom": {"O126–O254": 1.47, "Al141–O231": 1.96, "Al163–O254": 1.83}, "broken_bonds_angstrom": {"Al153–O231": 3.07}}, {"eV_higher": 0.55, "net_spin_moment_mu_B": 0, "new_bonds_angstrom": {"Al161–O254": 1.86, "O225–O254": 1.48}, "broken_bonds_angstrom": {"Al161–O225": 2.43}}, {"eV_higher": 0.72, "net_spin_moment_mu_B": 0, "new_bonds_angstrom": {"Al161–O254": 1.83, "O213–O254": 1.49}, "broken_bonds_angstrom": {"Al161–O213": 2.45}}]}}, {"charge": "−1", "formation_energy_eV": {"HSE06": 1.49, "HISS": 2.09, "r²SCAN": 0.13}, "in_HSE06": {"net_spin_moment_mu_B": 1, "atoms": [{"atom": "O254", "bonds_angstrom": {"Al163": 1.703, "Al169": 1.869, "Al137": 1.894}, "bond_angles_degrees": [96.8, 112.6, 149.4], "iao_charge": -0.92}, {"atom": "O126", "bonds_angstrom": {"Al147": 1.831, "Al141": 1.852}, "bond_angles_degrees": [105.5], "iao_charge": -0.59, "iao_charge_in_the_clean_stack": -1.01}, {"atom": "Zn3", "bonds_angstrom": {"O216": 1.949, "O225": 1.96, "O112": 2.08, "O208": 2.182}, "bond_angles_degrees": [92.8, 99.8, 100.5, 105.4, 119.8, 132.6], "iao_charge": 1.5, "iao_charge_in_the_clean_stack": 1.51}, {"atom": "Al140", "bonds_angstrom": {"O243": 1.741, "O220": 1.769, "O234": 1.77, "O123": 1.781}, "bond_angles_degrees": [86.2, 99.6, 104.3, 115.0, 118.0, 122.7], "iao_charge": 1.36, "iao_charge_in_the_clean_stack": 1.33}, {"atom": "O215", "bonds_angstrom": {"Al167": 1.762, "Al148": 1.81, "Al178": 1.982}, "bond_angles_degrees": [93.1, 94.6, 138.9], "iao_charge": -0.91, "iao_charge_in_the_clean_stack": -0.91}, {"atom": "Al153", "bonds_angstrom": {"O197": 1.774, "O190": 1.81, "O121": 1.833, "O245": 1.85, "O226": 1.989}, "iao_charge": 1.21, "iao_charge_in_the_clean_stack": 1.19}, {"atom": "O231", "bonds_angstrom": {"Al162": 1.797, "Al147": 1.962, "Al141": 2.038, "Zn6": 2.049}, "bond_angles_degrees": [94.2, 94.7, 104.8, 107.6, 118.8, 137.9], "iao_charge": -0.97, "iao_charge_in_the_clean_stack": -0.98}, {"atom": "Al159", "bonds_angstrom": {"O235": 1.771, "O217": 1.822, "O205": 1.832, "O239": 1.846, "O118": 2.093}, "iao_charge": 1.34, "iao_charge_in_the_clean_stack": 1.33}], "new_bonds_angstrom": {"Al137–O254": 1.89, "Al141–O231": 2.04, "Al156–O190": 2.07, "Al163–O254": 1.7, "Al166–O202": 1.8, "Al169–O254": 1.87, "Al170–O185": 2.03, "Al178–O215": 1.98}, "broken_bonds_angstrom": {"Zn3–O126": 2.5, "Al140–O215": 2.71, "Al153–O231": 3.14, "Al159–O185": 2.61, "Al163–O202": 2.98, "Al166–O213": 2.95}, "largest_move_of_a_host_atom_angstrom": {"within 5 Å": 1.02, "beyond": 0.78}, "hirshfeld_spins": {"O126": 0.65, "O211": 0.22}, "hyperfine_couplings_MHz": [{"atom": "O126", "isotope": "O-17", "isotropic": -73.9, "principal_values": [-297.5, 37.5, 38.4]}, {"atom": "O211", "isotope": "O-17", "isotropic": -59.9, "principal_values": [-141.6, -19.3, -18.8]}, {"atom": "Al141", "isotope": "Al-27", "isotropic": -21.5, "principal_values": [-23.0, -22.8, -18.8]}, {"atom": "O216", "isotope": "O-17", "isotropic": -7.8, "principal_values": [-17.8, -2.8, -2.7]}], "localised_orbitals": [{"eV": 2.2, "spin": "down", "filling": 0.0, "share_on_the_near_atoms": 0.83, "largest_shares": {"O126": 0.6, "O211": 0.21}}], "included_correction_for_periodic_images_eV": 0.06, "near_atoms_angstrom": {"O254": [-0.14, 1.08, -0.39], "Al169": [-1.01, 0.48, 1.15], "O225": [0.38, -0.52, 1.72], "Al163": [0.95, 0.8, -1.67], "O247": [-2.39, -0.49, 0.48], "O213": [0.88, -2.39, -0.39], "O249": [0.39, -0.68, -2.52], "Al161": [0.64, -2.29, 1.33], "Al129": [-0.11, -2.21, -1.75], "O192": [-1.26, 2.28, 1.36], "Al137": [-0.53, 2.92, -0.16], "O126": [2.77, 1.16, 0.5], "Zn3": [1.69, 0.58, 2.68], "O124": [-1.2, -2.72, 1.34], "O115": [-1.92, -2.23, -1.58], "O211": [2.75, 0.77, -1.76], "O202": [1.29, 3.33, -0.13], "O123": [0.49, 2.08, -2.89], "O205": [-1.77, 2.86, -1.55], "Al147": [2.98, 2.97, 0.3], "O239": [-3.87, 1.06, -1.42], "O216": [1.87, 2.5, 2.93], "Al141": [4.41, 0.54, 1.12], "O112": [0.93, 0.05, 4.54], "O208": [3.79, -0.02, 2.72], "Al159": [-3.6, 2.89, -1.48], "Al140": [1.65, 2.15, -4.24], "O220": [1.44, 0.53, -4.9], "O235": [-4.09, 3.29, 0.17], "O231": [4.48, 2.55, 1.48], "O197": [4.49, -2.97, 1.34], "Al167": [1.84, -4.26, -3.24], "O234": [3.4, 2.29, -3.98], "Zn6": [3.58, 3.28, 3.17], "O190": [3.18, 4.82, 0.53], "Al162": [-4.97, 2.93, 1.6], "O217": [-3.71, 4.7, -1.66], "O243": [1.09, 2.73, -5.78], "O118": [-5.23, 2.73, -2.77], "Al153": [4.5, -4.74, 1.41], "O215": [1.59, 4.86, -4.4], "O226": [5.32, -4.52, -0.39], "O245": [3.7, -5.14, 3.03], "Al148": [0.41, 4.39, -5.69], "O121": [-5.11, 4.86, 1.75], "Al178": [2.94, -4.85, -5.66]}}, "change of HSE06's formation energy in a cell of twice the area, eV": -0.13, "higher_forms_without_the_electronic_search": {"r²SCAN": [{"eV_higher": 0.45, "net_spin_moment_mu_B": 1, "new_bonds_angstrom": {"Al163–O254": 1.84, "Al169–O254": 1.84, "Al178–O215": 1.99}, "broken_bonds_angstrom": {"Al140–O215": 2.9}}, {"eV_higher": 0.5, "net_spin_moment_mu_B": 1, "new_bonds_angstrom": {"O126–Al163": 2.2, "Al137–O254": 1.87, "Al141–O231": 1.98, "Al146–O209": 2.14, "Al156–O190": 2.03, "Al163–O213": 1.93, "Al163–O254": 1.72, "Al166–O202": 1.79, "Al169–O254": 1.86, "Al170–O185": 2.05, "Al178–O215": 1.93}, "broken_bonds_angstrom": {"Zn3–O126": 2.57, "O123–Al163": 2.95, "Al140–O215": 2.87, "Al149–O182": 2.64, "Al153–O231": 3.2, "Al159–O185": 2.58, "Al163–O202": 3.26, "Al166–O213": 3.7}}, {"eV_higher": 0.58, "net_spin_moment_mu_B": 1, "new_bonds_angstrom": {"Al163–O254": 1.84, "Al169–O254": 1.83}}]}}, {"charge": "−2", "formation_energy_eV": {"HSE06": 2.61, "HISS": 3.65, "r²SCAN": 0.47}, "in_HSE06": {"net_spin_moment_mu_B": 0, "atoms": [{"atom": "O254", "bonds_angstrom": {"Al163": 1.712, "Al169": 1.871, "Al137": 1.899}, "bond_angles_degrees": [96.6, 112.0, 149.4], "iao_charge": -0.92}, {"atom": "Al140", "bonds_angstrom": {"O243": 1.751, "O220": 1.764, "O234": 1.773, "O123": 1.776}, "bond_angles_degrees": [85.9, 101.1, 106.7, 111.6, 115.4, 126.3], "iao_charge": 1.36, "iao_charge_in_the_clean_stack": 1.33}, {"atom": "O215", "bonds_angstrom": {"Al167": 1.759, "Al148": 1.802, "Al178": 1.955}, "bond_angles_degrees": [94.1, 95.5, 141.2], "iao_charge": -0.92, "iao_charge_in_the_clean_stack": -0.91}, {"atom": "Al153", "bonds_angstrom": {"O197": 1.784, "O190": 1.823, "O121": 1.847, "O245": 1.851, "O226": 1.956}, "iao_charge": 1.21, "iao_charge_in_the_clean_stack": 1.19}, {"atom": "O231", "bonds_angstrom": {"Al162": 1.763, "Al147": 2.004, "Zn6": 2.016, "Al141": 2.057}, "bond_angles_degrees": [87.5, 93.6, 106.6, 110.6, 115.9, 141.7], "iao_charge": -0.99, "iao_charge_in_the_clean_stack": -0.98}, {"atom": "Al159", "bonds_angstrom": {"O235": 1.767, "O217": 1.822, "O205": 1.833, "O239": 1.847, "O118": 2.08}, "iao_charge": 1.34, "iao_charge_in_the_clean_stack": 1.33}, {"atom": "O185", "bonds_angstrom": {"Al144": 1.794, "Al168": 1.904, "Al170": 1.994}, "bond_angles_degrees": [90.3, 129.9, 136.5], "iao_charge": -0.89, "iao_charge_in_the_clean_stack": -0.91}, {"atom": "Al163", "bonds_angstrom": {"O254": 1.712, "O211": 1.776, "O249": 1.811, "O123": 1.853}, "bond_angles_degrees": [98.5, 99.6, 101.3, 103.0, 104.7, 142.1], "iao_charge": 1.36, "iao_charge_in_the_clean_stack": 1.38}], "new_bonds_angstrom": {"Al137–O254": 1.9, "Al141–O231": 2.06, "Al148–O221": 2.05, "Al156–O190": 2.07, "Al163–O254": 1.71, "Al166–O202": 1.8, "Al169–O254": 1.87, "Al170–O185": 1.99, "Al178–O215": 1.96}, "broken_bonds_angstrom": {"Al140–O215": 2.8, "Al153–O231": 3.07, "Al159–O185": 2.65, "Al163–O202": 2.92, "Al166–O213": 2.99}, "largest_move_of_a_host_atom_angstrom": {"within 5 Å": 0.97, "beyond": 0.74}, "localised_orbitals": [{"eV": 0.58, "spin": "both", "filling": 1.0, "share_on_the_near_atoms": 0.62, "largest_shares": {"O126": 0.42, "O216": 0.14, "O211": 0.08}}], "included_correction_for_periodic_images_eV": 0.33, "near_atoms_angstrom": {"O254": [-0.17, 1.06, -0.41], "Al169": [-1.03, 0.47, 1.15], "O225": [0.34, -0.53, 1.73], "Al163": [0.98, 0.79, -1.65], "O247": [-2.41, -0.5, 0.48], "O213": [0.88, -2.39, -0.39], "O249": [0.39, -0.69, -2.51], "Al161": [0.63, -2.29, 1.33], "Al129": [-0.12, -2.21, -1.75], "O192": [-1.27, 2.27, 1.35], "Al137": [-0.54, 2.9, -0.18], "O126": [2.72, 1.17, 0.71], "Zn3": [1.72, 0.71, 2.43], "O124": [-1.2, -2.73, 1.33], "O115": [-1.93, -2.24, -1.58], "O211": [2.73, 0.76, -1.96], "O202": [1.26, 3.29, -0.17], "O123": [0.47, 2.06, -2.9], "O205": [-1.79, 2.85, -1.56], "Al147": [2.94, 2.87, 0.34], "Al144": [-1.28, 2.45, -3.16], "O239": [-3.88, 1.05, -1.42], "Al141": [4.33, 0.58, 1.15], "Al159": [-3.62, 2.88, -1.47], "Al140": [1.67, 2.09, -4.2], "O220": [1.44, 0.49, -4.91], "O185": [-2.86, 1.92, -3.83], "O235": [-4.07, 3.29, 0.19], "O231": [4.53, 2.59, 1.52], "Al168": [-4.39, 1.0, -3.17], "O197": [4.47, -2.98, 1.31], "Al167": [1.85, -4.27, -3.23], "O190": [3.14, 4.77, 0.54], "O234": [3.42, 2.32, -4.02], "Zn6": [3.59, 3.28, 3.17], "Al162": [-4.95, 2.92, 1.61], "O217": [-3.72, 4.69, -1.66], "Al170": [-2.13, 2.04, -5.68], "O243": [1.1, 2.71, -5.74], "O118": [-5.23, 2.71, -2.77], "Al153": [4.49, -4.77, 1.39], "O215": [1.58, 4.87, -4.4], "O245": [3.71, -5.13, 3.03], "O226": [5.29, -4.59, -0.39], "Al148": [0.41, 4.36, -5.67], "O121": [-5.09, 4.87, 1.76], "Al178": [2.93, -4.88, -5.65]}}, "change of HSE06's formation energy in a cell of twice the area, eV": -0.17, "higher_forms_without_the_electronic_search": {"r²SCAN": [{"eV_higher": 0.53, "net_spin_moment_mu_B": 0, "new_bonds_angstrom": {"Al137–O254": 1.96, "Al141–O231": 2.01, "Al163–O254": 1.74, "Al169–O254": 1.81, "Al170–O185": 2.0, "Al178–O215": 1.96}, "broken_bonds_angstrom": {"Al140–O215": 2.82, "Al153–O231": 3.0, "Al159–O185": 2.68}}, {"eV_higher": 0.82, "net_spin_moment_mu_B": 0, "new_bonds_angstrom": {"Al129–O254": 1.86, "Al132–O230": 2.21, "Al163–O254": 1.84, "Al169–O254": 1.84, "Al178–O215": 1.96}, "broken_bonds_angstrom": {"Al129–O230": 2.57, "Al140–O215": 3.03}}, {"eV_higher": 0.92, "net_spin_moment_mu_B": 0, "new_bonds_angstrom": {"Al137–O254": 2.02, "Al163–O254": 1.75, "Al169–O254": 1.79}}, {"eV_higher": 1.73, "net_spin_moment_mu_B": 0, "new_bonds_angstrom": {"Al144–O254": 1.95, "Al148–O221": 1.92, "Al163–O254": 1.83, "Al169–O254": 1.93}, "broken_bonds_angstrom": {"Al144–O221": 2.95}}]}}], "to_add_to_HSE06's_formation_energies_eV": {"with O from amorphous Al₂O₃ that is in equilibrium with the element Al": 5.0}, "charges_tried_and_not_held": {"r²SCAN": {"+2": "a hole lay in the stack's own filled states, wholly or in part"}}, "agreement_of_the_functionals": {"formation_energies_of_one_sign": "3 of 5"}, "run_times": ["r²SCAN relaxation in our DFT code (253 atoms): 73 s on 16 vCPUs (AMD EPYC).", "search of the defect's forms with the learned potential PET-MAD, 2 runs (254 atoms): 381 to 695 s each on 16 vCPUs (AMD EPYC, Intel Xeon).", "r²SCAN single point with a search for lower states in our DFT code (253 atoms): 106 s on 16 vCPUs (AMD EPYC).", "r²SCAN rough single points on the proposed forms in our DFT code, 8 runs (254 atoms): 131 to 277 s each on 16 vCPUs (AMD EPYC 9755, Intel Xeon 6975P-C).", "r²SCAN relaxation in our DFT code, 29 runs (253 to 254 atoms): 10 to 32 s each on one H100.", "relaxations with a learned potential, and not DFT, 7 runs (254 atoms): 9 to 22 s each on one shared H100.", "r²SCAN single point with a search for lower states in our DFT code, 4 runs (254 atoms): 11 to 14 s each on one H100.", "HSE06 relaxation in our DFT code (253 atoms): 286 s on 16 vCPUs (AMD EPYC).", "HSE06 single point with a search for lower states in our DFT code (253 atoms): 45 s on one H200.", "HSE06 relaxation in our DFT code, 11 runs (254 to 507 atoms): 16 to 89 s each on one H100.", "HSE06 single point with a search for lower states in our DFT code, 9 runs (254 atoms): 33 to 159 s each on one H100.", "HISS single point with a search for lower states in our DFT code, 5 runs (254 atoms): 47 to 53 s each on one H100.", "HISS single point with a search for lower states in our DFT code (253 atoms): 56 s on one H200.", "TASK single point with a search for lower states in our DFT code, 5 runs (254 atoms): 11 to 14 s each on one H100.", "TASK single point with a search for lower states in our DFT code (253 atoms): 144 s on 16 vCPUs (AMD EPYC).", "HSE06 relaxation in our DFT code (506 atoms): 1,159 s on 60 vCPUs (Intel Xeon)."]}